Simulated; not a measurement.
{"formula": "Ca5ZnO6", "space_group": "C2/m", "property": "point defect", "of": {"defect": "Li on Zn's site"}, "method": {"name": "HSE06 supercell at one k-point, with the atoms held where r²SCAN left them after a search in PBEsol, and corrected for its size", "program": "VASP 6.6.1, with our DFT code for the band gap and the permittivities, and pydefect 0.10.1 for the correction", "known_error": "Only two deep acceptors' levels were checked, which were 0.06 and 0.13 eV deeper than measured; it binds localised holes less deeply than our study in r²SCAN, by up to 2 eV in the widest gaps."}, "notes": ["Charges from +3 to −1 were calculated, in a supercell of 72 atoms whose images lie 10.0 Å apart. There, at one mean-value k-point, away from Γ, VASP relaxed 13 defect structures with PBEsol, and then, with r²SCAN, the best at each charge that the defect held. A relaxation stops, often at its first step in the second functional, once it is predicted to gain under 4 meV more in the first or 8 meV in the second, and that gain is counted. One that runs out of steps may have up to 50 meV left. The size correction (after Kumagai and Oba) uses a static permittivity of 27 to 72 by axis.", "This Li has no valence electron left to give once the defect's charge is −1, so at +1 the further holes are on the host's atoms. Only the nearest neighbours are listed, so longer bonds may be left out.", "The remaining notes are on the crystal's structure and ground state.", "The gap in r²SCAN is typically 20 to 30% too narrow, by our tests."], "caution": "Some of these results are doubtful; see the notes after them.", "values": {"host_band_gap_eV": 5.14, "stable_charges": null, "transition_levels": [{"charges": "+1/0", "above_valence_band_eV": null, "below_conduction_band_eV": null}, {"charges": "0/-1", "above_valence_band_eV": null, "below_conduction_band_eV": null}]}, "structure": {"cell": {"a": 5.769, "b": 10.009, "c": 5.758, "beta": 109.37}, "sites": [["Ca", "2a", 0, 0, 0], ["Ca", "4g", 0, 0.3361, 0], ["Ca", "4h", 0, 0.1672, 0.5], ["Zn", "2d", 0, 0.5, 0.5], ["O", "4i", 0.2589, 0, 0.7417], ["O", "8j", 0.2444, 0.3381, 0.7465]], "relaxed_in": "r²SCAN", "starting_structure": "a calculated one from the Alexandria database"}, "ground_state": {"method": "r²SCAN", "program": "our DFT code", "energy_above_hull_meV_per_atom": 58, "magnetic_order": "none"}, "notes_on_the_results": {"notes": ["VASP then ran HSE06 on three of the defect's structures and on the perfect cell, with the atoms held. Those are the states that were stable in r²SCAN or might become so, and the hybrid hasn't tested any other charge. The valence-band top is the perfect cell's highest level, moved by r²SCAN's step from its k-point to the true top, and the gap of 5.1 eV is HSE06's by our DFT code.", "As the Fermi level rises through the gap, the defect's charge seems to go from +1 to 0, then −1. (+1/0) isn't settled: at a charge of 0, the study in r²SCAN, with self-interaction taken out, traps its hole, and the hybrid binds it less than that study does, and by under 0.6 eV if at all, on a structure from that study. The charge of +1 may not be stable at all, since the state at a charge of 0 may lie lower. (0/−1) isn't settled: at a charge of 0, the study in r²SCAN, with self-interaction taken out, traps its hole, and the hybrid binds it less than that study does, and by under 0.6 eV if at all, on a structure from that study. Whatever that state's energy, the charges +1 and −1 cross 0.36 eV above the valence-band top and 4.79 eV below the conduction-band bottom, so the acceptor level is at least that deep.", "Counting from the valence-band top, the study from r²SCAN's energies, in the same gap, has (0/−1) at 0.84 eV. That study's energy at a charge of 0 isn't plain r²SCAN's, whose self-interaction tends to spread a carrier. The trapped hole's energy is taken from its orbital, as calculated in the same structure without that carrier.", "At a charge of −1, it has 6 O at 2.37 to 2.41 Å, where Zn had 6 O at 2.27 to 2.30 Å. At a charge of +1, it has 4 O at 1.99 to 2.16 Å, where Zn had 6 O at 2.27 to 2.30 Å (of which 2 O are now 2.52 to 2.56 Å away), and lies 0.4 Å off the site, and 2 O atoms have moved 0.8 to 0.9 Å towards the defect's site, and two O have formed a bond of 1.54 Å.", "With self-interaction taken out, the study in r²SCAN traps a hole 0.84 eV from the valence-band top, at a charge of 0. Methods can differ by half an eV or more on such a carrier, even on one structure.", "These further numbers aren't settled. A state at a charge of 0 isn't counted, since a carrier is bound less than in r²SCAN with its self-interaction taken out. If it is counted, then by HSE06's own states, at +1, 0 and −1, (+1/0) lies 0.33 eV above the valence-band top, and (0/−1) lies 0.38 eV above the valence-band top.", "No starting structure put a second hole into the first one's distortion, so a state with two may lie lower than any here, which would deepen its level or add one.", "HSE06 often makes so wide a gap too narrow, by a few tenths of an eV or, in the widest, by over 2 eV, so levels may lie further from one edge or both than is given, and one just inside the true gap may be missed."]}, "run_times": {"this_property": ["Our DFT code, r²SCAN single point (12 atoms, 4×4×4 k-mesh): 4 s on 4 vCPUs (AMD EPYC 9R45).", "Our DFT code, HSE06 single point with band energies (12 atoms, 36 k-points, bands at 4 k-points): 48 s on 16 vCPUs (AMD EPYC).", "Our DFT code, r²SCAN single point with band energies (12 atoms, 5×5×5 k-mesh, bands at 4 k-points): 12 s on 4 vCPUs (AMD EPYC).", "Our DFT code, r²SCAN DFPT Γ-point phonons, permittivity and Born charges with their ground state (12 atoms, 4×4×4 k-mesh, further k-points of its own for the field's response): 31 s on 16 vCPUs (AMD EPYC).", "pydefect, finite-size charge corrections, 20 runs: 2 to 4 s each on 4 vCPUs, summing to 51 s.", "Its runs, timed or not, include those on the perfect crystal, and the semilocal search for the defect's structures."]}}